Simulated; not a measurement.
{"subject": "Diffusion of one C adatom on V(110)", "series": ["Adatoms on V(110), in which the adatom changes", "C adatoms on metals' bcc (110) faces, in which the substrate's metal changes"], "substrate": "The cell has V₆₄ and one adatom, in 10.25 × 10.25 Å at 109°, and is 21.7 Å high. It was cut from the bcc crystal (a = 2.959 Å in PBEsol), with close-packed rows along x, and its lowest 32 atoms are held. The clean slab was relaxed in each semilocal method, also from one random shake, which found nothing lower by over 0.02 eV. No other reconstruction was tried, whatever the real face does.", "method": {"PBEsol": "Plane-wave PAW in the DFT code, with a cutoff of 420 eV (the middle of a smooth one), 3 × 3 k-points centred on Γ, Gaussian smearing of 0.15 eV extrapolated to zero, and a dipole correction. Sites and saddles were run without spin, unless a test of each found a lower magnetic state. Each site and saddle is converged to 0.03 eV/Å on DFT's own forces, and each saddle's DFT curvature along its path is negative or nearly zero, unless a doubt says otherwise. Forces had an SCF tolerance of 1e-6 eV an atom, which is looser than the default. Each energy had the default, and the program's search for lower electronic states. In a magnetic slab that search keeps the order of the slab's moments.", "r²SCAN+rVV10": "Converged in the same way at its own lattice constant (+0.6%), with a cutoff of 450 eV. Its points began at PBEsol's, and it had no search of its own for other sites or paths.", "RPBE": "Converged in the same way at its own lattice constant (+2.1%), with a cutoff of 420 eV. Its points began at PBEsol's, and it had no search of its own for other sites or paths.", "search": "The learned potential PET-OMat-S v1.0.0 and then PET-OMAD-S v1.0.0, corrected to this case's 24 PBEsol points, proposed the structures. From 6 unlike places it found 1 site and traced 2 paths between sites. Exchange with the surface's atoms isn't covered. Every energy here is DFT's, but which sites a saddle joins, and the stability of each point in other directions, rest on that corrected potential.", "left_out": "The energies have no zero-point or thermal part, and no spin–orbit coupling. The cell is neutral, and the surface has no defects but those named."}, "known_errors": ["Against 87 measured barriers on flat faces, mostly of metals, r²SCAN+rVV10's median error is 26% (0.08 eV), more often too high than too low, which misses our mark of 20%. Between cases that share an adatom or a substrate and differ by over 0.1 eV, it has the right order in 169 of 186 pairs, with a mean error of 47% of the mean difference. The measurements have errors too, and those of different laboratories sometimes differ severalfold. On the 67 that all three have, the median errors are 25% in r²SCAN+rVV10, 26% in PBEsol and 19% in RPBE.", "Against 26 measured adsorption energies of metal atoms, nearly all on metals, r²SCAN+rVV10's median error is 26% (0.53 eV; always guessing the measured median gives 15%), and it binds too strongly in 21. That misses our mark of 10%.", "A harder search from other starts, begun on another potential, was made for 24 random cases of this sort. It changed none of 31 barriers by over 0.03 eV, and 2 more had a value in only one of the searches. Rearranged structures are only met by chance, and it met one over 0.1 eV below the usual search's lowest in 1 of those cases. In one its lowest site was 1.6 eV (20%) higher.", "In 15 random cases on flat metals, two more layers with a finer k-mesh and more vacuum changed barriers by a mean of 0.01 eV (2% of their mean size) and at most 0.03 eV, and adsorption energies by a mean of 0.04 eV (1% or less of their mean size) and at most 0.14 eV. In 1 case the larger cell gave no barrier. In one more the two cells' lowest sites were unlike structures, 2.8 eV apart.", "In 11 random cases on flat metals, a wider cell changed barriers by a mean of 0.01 eV (3% of their mean size) and at most 0.07 eV, and adsorption energies by a mean of 0.04 eV (1% of their mean size) and at most 0.11 eV. In one more the two cells' lowest sites were unlike structures, 1.1 eV apart."], "meanings": "An adsorption energy is from the clean slab and the free atom, and is negative where the atom binds. A barrier for hopping is the highest saddle on the lowest route that was found from the adatom's lowest site to a copy of it, less that site's energy. A structure counts as rearranged, and not as a site, if an atom of the slab has left its place, or if the adatom lies over 2 Å below where it would touch the slab from above (by covalent radii).", "doubts": ["Some of these results are doubtful; see the notes after them."], "energies_eV": {"barrier for hopping, in the easiest direction": {"PBEsol": 1.045, "r²SCAN+rVV10": 1.184, "RPBE": 1.062}, "adsorption energy": {"PBEsol": -9.19, "r²SCAN+rVV10": -8.492, "RPBE": -8.271}, "adsorption energy in the rearranged structure": {"PBEsol": -9.201}}, "agreement_between_methods": ["The barrier for hopping spans 0.139 eV among these 3 methods, or 13% of their mean size.", "The adsorption energy spans 0.919 eV among these 3 methods, or 11% of their mean size.", "They agree on the sign of each energy that more than one of them gives."], "routes_in_PBEsol": {"barrier for hopping, in the easiest direction": "Routes of this height span the whole plane. On the corrected potential one of them has 1 move, of 2.6 Å, and advances by (-0.8, 2.4) Å."}, "sites_and_saddles_in_PBEsol": {"lowest site": {"place": "a long bridge (the lattice's own site)", "nearest_neighbours_A": "2 V at 1.91, 2 V at 2.02, 1 V at 2.24", "height_over_the_clean_slab's_outermost_atom_A": 0.35, "most_displaced_atom_of_the_slab": "V, by 0.42 Å", "adatom's_Bader_charge_e": -1.58, "adatom's_Hirshfeld_moment_muB": 0.0, "change_in_the_work_function_eV": 0.04, "atoms_around_the_adatom_A": "C 0.00 0.00 0.00; V -1.09 -1.54 -0.27; V 1.09 1.54 -0.27; V 1.63 -1.15 -0.35; V -1.62 1.15 -0.35; V 0.00 0.00 -2.24; V 0.84 -2.42 -2.30; V -2.56 -0.02 -2.30; V 2.56 0.02 -2.30; V -0.83 2.42 -2.30; V 3.52 1.21 -0.33; V -0.03 3.72 -0.33; V -3.52 -1.20 -0.33; V 0.04 -3.72 -0.33; V -1.75 -2.47 -2.39; V 1.75 2.47 -2.39"}, "saddle of the hop": {"energy_over_the_lowest_site_eV": 1.045, "place": "a threefold site", "nearest_neighbours_A": "1 V at 1.87, 1 V at 1.90, 1 V at 1.94, 1 V at 2.04", "height_over_the_clean_slab's_outermost_atom_A": -0.06, "most_displaced_atom_of_the_slab": "V, by 0.43 Å", "adatom's_Bader_charge_e": -1.54, "adatom's_Hirshfeld_moment_muB": 0.0, "change_in_the_work_function_eV": 0.0, "adatom's_rough_share_of_the_motion_along_the_path": 0.49, "atoms_around_the_adatom_A": "C 0.00 0.00 0.00; V 1.66 0.84 0.21; V -1.69 0.85 0.18; V -0.41 -1.89 0.15; V 0.44 -0.48 -1.93; V -0.44 1.93 -1.79; V 2.21 -1.70 0.08; V -2.19 -0.47 -1.88; V 0.39 3.26 0.07; V 2.16 1.97 -1.91; V -3.06 -1.69 0.07; V 2.99 -0.46 -1.91; V 1.28 -2.87 -1.91; V -1.29 -2.89 -1.91; V -2.27 3.30 0.10; V 3.98 0.76 0.10; V -4.01 0.77 0.11; V -3.03 1.99 -1.92; V 0.44 -4.17 0.10"}, "rearranged structure": {"energy_over_the_lowest_site_eV": -0.011, "place": "beneath the surface", "nearest_neighbours_A": "1 V at 1.89, 1 V at 1.96, 2 V at 2.01, 2 V at 2.05", "height_over_the_clean_slab's_outermost_atom_A": -0.7, "most_displaced_atom_of_the_slab": "V, by 0.75 Å", "adatom's_Bader_charge_e": -1.78, "adatom's_Hirshfeld_moment_muB": 0.0, "change_in_the_work_function_eV": -0.09, "atoms_around_the_adatom_A": "C 0.00 0.00 0.00; V 1.16 -0.82 1.25; V -1.10 0.78 -1.42; V -0.15 1.87 0.71; V -1.82 -0.48 0.71; V -0.06 -1.70 -1.15; V 1.58 0.62 -1.15; V -0.90 -2.98 0.73; V 2.51 1.84 0.73; V 2.49 -1.76 -1.26; V -2.67 -1.73 -1.25; V 0.74 3.09 -1.25; V -2.76 1.95 0.74; V 0.74 -0.52 -3.35; V 1.71 -3.06 0.73; V 3.46 -0.59 0.73; V -3.57 0.69 -1.25; V -1.84 3.14 -1.25; V -1.82 -0.52 -3.35; V -0.12 1.89 -3.35"}}, "clean_surface": {"work_function_eV": {"PBEsol": 4.88, "r²SCAN+rVV10": 4.93, "RPBE": 4.61}, "top_layer's_d_band_centre_from_the_Fermi_level_eV": {"PBEsol": {"V": 0.76}}, "largest_Hirshfeld_moment_of_an_atom_muB": {"PBEsol": 0.0, "r²SCAN+rVV10": 1.69, "RPBE": 0.61}}, "free_atom": {"moment_muB": {"PBEsol": 2.0, "r²SCAN+rVV10": 2.0, "RPBE": 2.0}}, "notes_on_the_results": {"doubts": ["In PBEsol a path between sites that is lower than the hop leads down into a rearranged structure, on the corrected potential. It wasn't counted as a hop, so the atom may well sink or react before it hops, and no rates are given.", "For the lowest site, the program warned in RPBE that it couldn't confirm the electronic state as the lowest.", "The clean slab is magnetic in r²SCAN+rVV10 (up to 1.69 μB on an atom) and RPBE (up to 0.61 μB on an atom), but not in PBEsol. That magnetism may be an error of the functional, which its values then carry."]}, "run_times": ["r²SCAN+rVV10 relaxation of a bulk metal in the DFT code (1 atoms): 10 s on 8 vCPUs (AMD EPYC).", "r²SCAN+rVV10 relaxation of a clean slab (64 atoms): 3,314 s on 16 vCPUs (AMD EPYC).", "PBEsol relaxation of a bulk metal in the DFT code (1 atoms): 11 s on 8 vCPUs (AMD EPYC).", "PBEsol relaxation of a clean slab, 2 runs (64 atoms): 143 to 254 s each on 16 vCPUs (AMD EPYC).", "search for sites and paths on the learned potential PET-OMat-S v1.0.0 (65 atoms): 77 s on 8 vCPUs (Intel Xeon).", "PBEsol single points that steer the search in the DFT code, 4 runs (65 atoms): 10 to 15 s each on one H100.", "search for sites and paths on the learned potential PET-OMAD-S v1.0.0, corrected to the DFT points so far, 3 runs (65 atoms): 198 to 720 s each on 8 vCPUs (AMD EPYC).", "PBEsol points that settle a minimum, and its search for lower states, in the DFT code, 2 runs (65 atoms): 55 to 60 s each on one H100.", "PBEsol points that settle a saddle, and its search for lower states, in the DFT code (65 atoms): 54 s on one H100.", "PBEsol single point of a clean slab, with the search for lower states, in the DFT code (64 atoms): 211 s on 16 vCPUs (AMD EPYC).", "PBEsol states of a free atom in the DFT code (1 atoms): 39 s on 8 vCPUs (AMD EPYC).", "r²SCAN+rVV10 single point of a clean slab, with the search for lower states, in the DFT code (64 atoms): 367 s on 16 vCPUs (AMD EPYC).", "r²SCAN+rVV10 states of a free atom in the DFT code (1 atoms): 32 s on 8 vCPUs (AMD EPYC).", "r²SCAN+rVV10 points that settle a minimum, and its search for lower states, in the DFT code (65 atoms): 54 s on one H100.", "r²SCAN+rVV10 points that settle a saddle, and its search for lower states, in the DFT code (65 atoms): 113 s on one H100.", "RPBE relaxation of a bulk metal in the DFT code (1 atoms): 10 s on 8 vCPUs (AMD EPYC).", "RPBE relaxation of a clean slab, 2 runs (64 atoms): 353 to 383 s each on 16 vCPUs (AMD EPYC).", "RPBE single point of a clean slab, with the search for lower states, in the DFT code (64 atoms): 347 s on 16 vCPUs (AMD EPYC).", "RPBE states of a free atom in the DFT code (1 atoms): 84 s on 8 vCPUs (AMD EPYC 9755).", "RPBE points that settle a minimum, and its search for lower states, in the DFT code (65 atoms): 106 s on one H100.", "RPBE points that settle a saddle, and its search for lower states, in the DFT code (65 atoms): 63 s on one H100."]}